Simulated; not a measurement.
{"formula": "VSbO4", "space_group": "I4_1md", "property": "magnetic ground state among collinear orders", "method": {"name": "r²SCAN", "program": "dft", "known_error": "On insulators without a U in our tests, it told rightly whether a magnet has a net moment or is an antiferromagnet in 124 of 135, missed measured ordered moments by 0.4 μB on average, and gave an order to 9 of 22 that really have none. Its competing phases and elements may have used one too. Put on one zero, their energies agreed within 0.13 meV per atom in nine of ten, but about one magnetic run in fifty ended in another state."}, "notes": ["The moments are spins alone, and a site's is that within a sphere whose radius is about 0.4 of its atom's shortest bond.", "The values with spin–orbit coupling rest on a further run, with no atom moved and the spins started along c. All the others leave it out."], "caution": "Some of these results are doubtful; see the notes after them.", "structure": {"cell": {"a": 6.517, "c": 6.215}, "sites": [["V", "4a", 0, 0, 0], ["Sb", "4a", 0, 0, 0.4862], ["O", "8b", 0, 0.1923, 0.7371], ["O", "8b", 0, 0.1983, 0.2463]], "relaxed_in": "r²SCAN", "starting_structure": "a calculated one from the Materials Project"}, "values": {"magnetic_order": "ferromagnetic", "kind_of_order_is_decided_in_this_method": true, "net_moment_μB_per_formula_unit": 2.0, "magnetisation_T": 0.35, "site_moments_μB": {"V": 1.51}, "with_spin_orbit": {"sizes_of_spin_moments_μB": {"V": 1.51}, "net_spin_moment_μB_per_formula_unit": 2.0}, "without_it_on_the_same_k_points": {"sizes_of_spin_moments_μB": {"V": 1.51}, "net_spin_moment_μB_per_formula_unit": 2.0}, "list_of_orders": [{"order": "parallel spins", "energy_meV_per_magnetic_atom": 0}, {"order": "spins opposed in 1/4 of the V–V pairs at 3.61 Å, half at 5.56 Å and 3/4 at 7.45 Å", "energy_meV_per_magnetic_atom": 2.9}, {"order": "spins opposed in 1/4 of the V–V pairs at 3.61 Å, half at 5.56 Å and half at 7.45 Å", "energy_meV_per_magnetic_atom": 3.2}, {"order": "spins opposed in half of the V–V pairs at 3.61 Å, half at 5.56 Å and half at 7.45 Å", "energy_meV_per_magnetic_atom": 20}, {"order": "spins opposed in all of the V–V pairs at 3.61 Å, none at 5.56 Å and all at 7.45 Å", "energy_meV_per_magnetic_atom": 41}]}, "ground_state": {"method": "r²SCAN", "program": "dft", "energy_above_hull_meV_per_atom": 0}, "notes_on_the_results": {"notes": ["By their coarse meshes of k-points, the list's energies can be several meV off.", "This is the lowest state found from eight collinear starts. The list's distances and energies, per V, are from rougher runs with fewer k-points, on the structure relaxed from parallel spins. With the two compared states relaxed and with the full k-points, the best other state lies 2.3 meV per V higher. The gap depends on the magnetic order: on the k-points of the final runs in r²SCAN, an order with opposed spins at +2.3 meV per V has a gap about 0.3 eV wider than the given order's. The list leaves out further states, from +23 up.", "Without a U, the gap in r²SCAN of a compound with moments on an open d shell can be several times too narrow."]}}